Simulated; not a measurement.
{"formula": "C28H28Br2Cd2N4O10", "space_group": "P-1", "property": "surface energy and band edges", "of": {"face": "(1 0 1)", "termination": "O, with H at 0.19 Å beneath it as cut"}, "method": {"name": "r²SCAN+rVV10 on a slab, with HSE06 for the band edges that are marked so", "program": "dft", "known_error": "In our tests on ten faces, ionisation energies were on average 0.4 eV off in HSE06 and 0.8 in r²SCAN, and up to 1.1 and 1.7 too low (MgO), and seven faces' affinities 0.3 and 0.4 eV off on average, and up to 0.9 and 1.2; the surface energy is untested."}, "notes": ["Layers, chains or molecules can stay where the learned potential left them, with forces under the limit, so the outer atoms' moves are unsure.", "The cut breaks 1.7 Cd–O (2.34 Å) bonds per nm², for the two new faces together.", "The slab is bare and stoichiometric. A learned potential (PET-OMat) chose its cut and starting positions, from which r²SCAN+rVV10 relaxed it, with its middle held. A reconstruction may have been missed.", "The remaining notes are on the crystal's structure and ground state.", "The gap in r²SCAN+rVV10 is typically 20 to 30% too narrow, by our tests."], "values": {"surface_energy_J_per_m2": 0.16, "ionisation_energy_eV": 6.24, "electron_affinity_eV": 3.16, "ionisation_energy_hse06_eV": 6.7, "electron_affinity_hse06_eV": 2.78, "gap_at_face_eV": 3.08, "tensile_surface_stress_averaged_over_directions_N_per_m": 0.2, "outer_atoms_move_out_from_slab_middle_A": {"O": -0.01}}, "structure": {"cell": {"a": 8.27, "b": 10.043, "c": 11.016, "alpha": 72.86, "beta": 75.38, "gamma": 65.91}, "sites": [["N", "2i", 0.028, 0.4171, 0.2486], ["N", "2i", 0.1865, 0.461, 0.059], ["H", "2i", 0.0573, 0.2912, 0.759], ["H", "2i", 0.0428, 0.2008, 0.2438], ["H", "2i", 0.0797, 0.7414, 0.092], ["H", "2i", 0.1742, 0.6534, 0.2354], ["H", "2i", 0.1617, 0.0698, 0.5445], ["H", "2i", 0.244, 0.2559, 0.0043], ["H", "2i", 0.2183, 0.6522, 0.9349], ["H", "2i", 0.2575, 0.5059, 0.8618], ["H", "2i", 0.5018, 0.3934, 0.641], ["H", "2i", 0.4483, 0.5566, 0.6387], ["H", "2i", 0.4588, 0.4763, 0.147], ["H", "2i", 0.4632, 0.6441, 0.0413], ["H", "2i", 0.4648, 0.756, 0.7321], ["H", "2i", 0.4938, 0.8381, 0.2482], ["Cd", "2i", 0.1474, 0.5723, 0.5562], ["C", "2i", 0.0718, 0.6626, 0.1837], ["C", "2i", 0.0807, 0.2959, 0.1941], ["C", "2i", 0.0941, 0.5157, 0.165], ["C", "2i", 0.1792, 0.3218, 0.0765], ["C", "2i", 0.2675, 0.3088, 0.4639], ["C", "2i", 0.2472, 0.8192, 0.462], ["C", "2i", 0.2655, 0.0614, 0.4615], ["C", "2i", 0.2797, 0.5315, 0.944], ["C", "2i", 0.3239, 0.9396, 0.4048], ["C", "2i", 0.3392, 0.172, 0.4108], ["C", "2i", 0.4534, 0.93, 0.295], ["C", "2i", 0.4753, 0.1595, 0.3051], ["C", "2i", 0.4723, 0.96, 0.7522], ["C", "2i", 0.4791, 0.4776, 0.9473], ["O", "2i", 0.1174, 0.3385, 0.5374], ["O", "2i", 0.1558, 0.8147, 0.5713], ["O", "2i", 0.2809, 0.7226, 0.3963], ["O", "2i", 0.3547, 0.3942, 0.4334], ["O", "2i", 0.396, 0.4795, 0.6626], ["Br", "2i", 0.2987, 0.9695, 0.9041]], "relaxed_in": "r²SCAN+rVV10", "starting_structure": "a measured one from the Crystallography Open Database", "slab": {"atoms": 222, "thickness_A": 19.7, "surface_cell": {"a": 10.04, "b": 11.99, "gamma": 90.6}}}, "ground_state": {"method": "r²SCAN+rVV10", "program": "dft", "energy_above_hull_meV_per_atom": 191, "magnetic_order": "none"}, "notes_on_the_results": {"notes": ["Another cut of this face gives 0.16 J/m².", "The remaining notes are on the crystal's structure and ground state.", "Its volume ends 6% smaller than in the measured structure from which it began. The calculation leaves out thermal and zero-point expansion."]}, "run_times": {"this_property": ["The learned potential PET-OMat, first guess at the structure, which DFT may not use (74 atoms): 46 s on 4 vCPUs (AMD EPYC).", "The learned potential PET-OMat, screening and relaxations of candidate slabs, 6 runs: from 9 s (at most 128 atoms) to 18 min (at most 200 atoms, 8 faces) on 16 vCPUs (AMD EPYC), summing to 37 min.", "r²SCAN+rVV10 relaxation in a fixed cell, 8 runs (4 k-points, cell with vacuum): from 1.8 min (222 atoms, 12 steps) to 6.9 min (148 atoms, 21 steps) on 16 vCPUs, summing to 34 min.", "r²SCAN+rVV10 single point, 15 runs: from 10 s (74 atoms, 18 k-points) to 2.7 min (222 atoms, 6 k-points, cell with vacuum) on 16 vCPUs, summing to 18 min.", "r²SCAN+rVV10 single point with band energies, 6 runs: from 7 s (74 atoms, 8 k-points, bands at 1 k-point) to 4.7 min (222 atoms, 6 k-points, bands at 17 k-points, cell with vacuum) on 16 vCPUs, summing to 13 min.", "HSE06 single point with band energies (74 atoms, 8 k-points, bands at 2 k-points): 40 s on 32 vCPUs (AMD EPYC).", "HSE06 single point, 3 runs (148 atoms, cell with vacuum): from 61 s (2 k-points) to 5.1 min (4 k-points) on 16 vCPUs, summing to 11 min.", "Together these used 30 vCPU-hours.", "These runs were for 4 cuts of its faces together."]}}